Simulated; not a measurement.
{"formula": "RaAs3", "space_group": "C2/m", "property": "optical response and colour of a metal", "method": {"name": "r²SCAN+rVV10", "program": "dft", "known_error": "In our tests on 21 metals, its reflectance near 633 nm missed the measured one by 4 percentage points in the median, but by 19 to 28 in copper, TiN and AuAl₂, and in an earlier test by 38 in VN."}, "notes": ["The spectrum is that of independent particles, without local fields or spin–orbit coupling. The free electrons' damping isn't calculated, but taken as 0.1 eV. The transitions between bands are smeared by 0.1 eV, and their lifetimes, which would smooth peaks and dips, are left out.", "A reflectance is a flat surface's at normal incidence, and the colour is that of its mirror reflection in daylight. They and ε are means over polarisations. The film is free-standing and has that mean ε, and the sunlight is AM1.5G. The sphere is far smaller than the wavelength, and a value for a range is a mean over photon energy. The dip is the lowest clear local minimum from 390 to 750 nm, and its place is only rough.", "The remaining notes are on the crystal's structure and ground state.", "Nearly all the compounds of Ra from which the hull is built are copies of like elements' compounds, so a missing competing phase is likelier than usual."], "caution": "Some of these results are doubtful; see the notes after them.", "values": {"unscreened_plasma_energy_of_free_electrons_eV": null, "polarisation_of_plasmon_and_onset": "none, as they are those of the mean ε", "lowest_plasmon_eV": null, "interband_onset_eV": 0.62, "reflectance_percent": {"450 nm": 36, "550 nm": 39, "633 nm": 36, "650 nm": 36}, "permittivity_at_633_nm": {"ε1": 14, "ε2": 6.0}, "dip_in_reflectance": {"wavelength_nm": 480, "reflectance_percent": 35}, "interband_ε2": {"0.5 eV": 0.66, "0.75 eV": 1.7, "1 eV": 3.1, "1.25 eV": 3.7, "1.5 eV": 4.5, "2 eV": 6.3, "3 eV": 11, "5 eV": 9.5}, "colour_CIELAB": {"L*": 68, "a*": -2, "b*": 2, "C*": 3}, "sunlight_absorbed_by_an_opaque_piece_percent": 64, "daylight_through_a_10_nm_film_percent": 37, "width_of_hyperbolic_range_eV": 0.0, "absorption_of_a_small_sphere_in_water_um2_per_um3": {"400 to 700 nm": 7.5, "700 to 1350 nm": 1.9}, "mean_interband_ε2_from_800_to_2500_nm": 2.9}, "structure": {"cell": {"a": 10.45, "b": 7.865, "c": 6.171, "beta": 113.65}, "sites": [["Ra", "4i", 0.1631, 0, 0.3414], ["As", "4i", 0.4907, 0, 0.1959], ["As", "8j", 0.1393, 0.2373, 0.8233]], "relaxed_in": "r²SCAN+rVV10", "starting_structure": "a guess, made by putting other elements into another crystal's structure, with its cell estimated from like compounds, by learned potentials and a fit to DFT's volumes"}, "ground_state": {"method": "r²SCAN+rVV10", "program": "dft", "energy_above_hull_meV_per_atom": 8, "magnetic_order": "none"}, "notes_on_the_results": {"notes": ["In this method it is a semimetal, whose few free carriers depend on how the Fermi level is smeared. Their plasma energy comes out about 0.6 eV (0.9 along b, 0.5 at 3° from a and 0.4 nearly perpendicular to the ab plane), which is too rough to count as a value, and the plasmon gets none either.", "Up to 8 eV, the mean ε₂ of the transitions between bands has local peaks of 11 at 2.4 eV and 13 at 3.7 eV. It first reaches 1 at 0.62 eV.", "At 633 nm, depending on the polarisation, the reflectance runs from 33 to 38%, a contrast of 5 points.", "The absorption of a small sphere of it in water has no strong, clear peak between 0.5 and 5 eV, but rises to 45 μm² per μm³ by 5 eV. The sphere's plasmon needs ε₁ near −3.5 and a small ε₂.", "From 4.56 eV to 5.84 eV, ε₁ is negative for one polarisation and positive for another. But to count as hyperbolic it has to be larger in size than ε₂ in both, and no such range is 0.05 eV wide. Within that stretch it comes nearest at 4.92 eV, where ε is −2.0 + 12i nearly perpendicular to the bc plane and 3.0 + 8.8i at 8° from c.", "The remaining notes are on the crystal's structure and ground state.", "The crystal lies 8 meV per atom above another structure of this formula, one built by analogy with a form of SrP₃, in space group C2/m too but with its atoms arranged differently.", "The ground state's bands, in r²SCAN+rVV10, touch or overlap only slightly, and that functional can close a real gap."]}, "run_times": {"this_property": ["r²SCAN+rVV10 single point with independent-particle optics (8 atoms, 288 k-points, 74 empty bands, k·p interpolation between the k-points): 16 min on 16 vCPUs (AMD EPYC)."]}}